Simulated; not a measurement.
{"material": "amorphous SiO₂/largely crystalline HfO₂ with an oxide layer of 75% Sr and 25% B", "family": "dipole layers between amorphous silica and largely crystalline hafnia", "design": {"dopant": "B", "codopant": "Sr", "share": 75}, "added_cations_1e14_per_cm2": {"B": 1.81, "Sr": 5.44}, "method": "Learned potentials made this structure. NEP89 quenched the two films, and PET-MAD relaxed them, and then, with every mass set to 25 u, melted the middle of the stack at 5000 K, held it at 3200 K for 4.5 ps, cooled it to 1400 K in 9 ps and then to 100 K, and relaxed it. r²SCAN at 500 eV (PAW, Γ point, dipole correction) then relaxed it for up to 12 steps, towards 0.12 eV/Å. Atoms tagged 0 stayed where the potentials put them, and those tagged 2 moved as one body. The undoped stacks' and crystalline oxides' values were calculated beforehand in the DFT code, with the same PAW files. A threshold shift is the vacuum step of a blank, which is the same stack with a layer of HfO₂, less this stack's.", "check_against_measurements": "This method missed its check: for six elements, differences between mean shifts were 0.32 V off, where 0.25 was allowed and predicting no change gives 0.44. That supports a large change's direction, and not its size. The other quantities are unchecked. No measured shift was compared for B. Measured with Sr alone, in other stacks: the most negative of five caps of unknown dose (Kirsch et al., Applied Physics Letters, 2008), whose shifts were 0.25 to 0.6 V in size (Sivasubramani et al., VLSI Symposium 2007).", "limits": "There is no silicon channel, gate metal or fixed charge, and the layer was put at the interface by hand. The potentials have no explicit long-range electrostatics. PET-MAD's energies favour large dipoles more than r²SCAN's do, so it probably exaggerates differences between layers. The slab's free faces can set its gap. The melt's height is fixed by an assumed volume for each oxide, which the added thickness mostly repeats.", "note": "This is one small glass. Its step scatters from glass to glass by 0.6 to 1.2 V, depending on the layer, so only the mean of many is a prediction. A state's shares are as the DFT code divides it among the atoms, and another division would give other shares.", "zero_of_the_shifts": "The blank only adds HfO₂ to HfO₂, which should shift nothing, yet its vacuum step lies 0.26 ± 0.05 V from that of the stack with no layer, for an unknown cause. So the zero of these shifts is unsure by about that much, and those from the blank were mostly more negative than the measured ones.", "threshold_shift_of_all_cells_V": {"mean": -0.932, "standard_error": 0.089, "cells": 127, "mean_from_the_stack_with_no_layer": -0.661}, "r2SCAN": {"vacuum_step_hafnia_less_silica_eV": 0.416, "slab_gap_eV": 2.924, "highest_filled_state_shares": {"O": 0.95, "Si": 0.0, "Hf": 0.04, "Sr": 0.0, "B": 0.0}, "lowest_empty_state_shares": {"O": 0.57, "Si": 0.37, "Hf": 0.0, "Sr": 0.06, "B": 0.0}, "threshold_shift_V": -2.034, "largest_force_left_eV_per_angstrom": 0.57, "dopants": {"B": {"effective_coordination_number": 2.9, "oxygen_bond_angstrom": 1.37, "share_of_its_oxygens_on_Si": 0.33, "share_of_its_oxygens_on_Hf": 0.67}, "Sr": {"effective_coordination_number": 4.78, "oxygen_bond_angstrom": 2.478, "share_of_its_oxygens_on_Si": 0.38, "share_of_its_oxygens_on_Hf": 0.62}}, "Si_O_Si_bridges": 44, "oxygens_on_one_Si": 7, "O_O_bonds": 0}, "structure_from_the_learned_potentials": {"cell_angstrom": [10.5, 10.5, 29.0], "elements": "O O O O Si O Si O O O O O Si O O Si Si Si O Si Si O O O Si O Si O O Si O O O Si O O O O O Si Si O O Si O O O O O Si Si O O O O O O Si Si O Si O O O Si Si O O Si O O Si O O Hf Hf O O O O O O O O O Hf Hf O Hf O Hf Hf Hf Hf O O Hf O Hf O O O O O O O O Hf Hf O Hf Hf Hf O O O Hf O O O O O O Hf O Hf O O O O O O Hf Hf O O O Hf O O O O Hf Hf O Sr B O Sr Sr Sr O O O O B Sr Sr O O O", "tags": "10110000110111101011100100001110110111110001000101110100000011100101001011211212112221121211122221221211121222221122222121121111121221211112221211111111111111111", "positions_angstrom": [[3.792, 8.23, 10.334], [8.443, 6.073, 7.846], [7.79, 9.526, 13.762], [5.161, 10.018, 11.878], [9.724, 2.888, 8.328], [2.887, 0.908, 8.032], [4.263, 3.494, 7.0], [10.034, 6.24, 5.836], [0.778, 9.26, 10.136], [0.463, 1.038, 11.609], [4.219, 4.968, 6.333], [10.299, 6.354, 10.196], [3.467, 1.839, 9.302], [5.245, 6.09, 10.395], [0.981, 6.415, 12.408], [7.697, 0.242, 5.857], [1.437, 2.512, 11.796], [8.454, 5.959, 6.213], [8.862, 2.76, 12.423], [1.048, 5.598, 10.992], [7.668, 7.973, 13.435], [3.634, 6.554, 8.195], [2.22, 6.694, 6.03], [6.946, 1.443, 11.247], [1.938, 1.7, 6.946], [7.77, 4.581, 5.623], [6.352, 8.117, 6.117], [4.83, 7.526, 5.973], [7.829, 5.53, 10.306], [5.86, 0.326, 10.692], [6.55, 4.911, 12.523], [3.028, 2.708, 6.244], [8.912, 8.787, 9.024], [9.093, 5.666, 9.3], [8.655, 2.882, 7.14], [9.0, 2.119, 9.647], [3.838, 7.987, 13.029], [6.958, 7.456, 12.053], [2.541, 2.154, 10.603], [8.313, 2.221, 11.08], [7.491, 9.409, 8.5], [9.236, 10.458, 5.414], [0.541, 7.594, 7.931], [1.07, 10.007, 11.531], [6.641, 9.567, 5.385], [3.904, 3.24, 8.592], [10.012, 4.357, 8.962], [6.727, 9.815, 9.827], [6.643, 8.289, 7.7], [3.828, 6.678, 9.82], [6.589, 5.974, 11.349], [2.627, 10.034, 11.828], [7.672, 0.173, 7.491], [0.334, 9.124, 12.742], [0.144, 10.117, 7.699], [0.609, 8.67, 5.53], [5.844, 3.1, 6.829], [0.024, 8.908, 8.779], [0.727, 7.261, 6.331], [7.322, 1.73, 5.305], [0.247, 7.544, 13.271], [0.853, 3.992, 11.287], [2.519, 5.867, 10.385], [1.306, 0.767, 5.774], [0.179, 10.134, 6.068], [3.883, 8.959, 11.813], [0.671, 2.4, 7.746], [9.157, 7.173, 13.432], [3.73, 6.478, 6.597], [7.495, 7.1, 5.571], [4.805, 1.101, 9.788], [7.357, 3.101, 6.212], [7.55, 5.535, 19.332], [5.166, 0.193, 18.092], [7.449, 7.093, 23.267], [1.166, 3.571, 19.564], [10.273, 5.134, 19.995], [8.596, 1.843, 23.695], [2.578, 3.292, 17.975], [8.923, 3.594, 21.882], [9.843, 7.067, 18.476], [10.276, 8.989, 19.995], [3.346, 5.339, 23.692], [0.949, 3.59, 21.689], [0.91, 8.842, 23.647], [1.197, 0.098, 19.609], [9.13, 1.829, 17.961], [8.598, 8.841, 23.695], [6.578, 3.598, 19.515], [6.197, 3.595, 21.682], [3.746, 8.846, 18.292], [3.814, 1.789, 18.612], [1.115, 7.208, 19.499], [7.449, 3.593, 23.268], [3.352, 8.846, 23.691], [6.156, 8.844, 23.636], [4.788, 8.845, 22.161], [9.429, 1.924, 15.937], [10.04, 8.844, 22.172], [3.351, 1.844, 23.691], [10.459, 0.015, 17.924], [3.668, 3.593, 21.874], [0.96, 7.441, 14.732], [2.042, 7.765, 17.746], [4.832, 6.994, 18.092], [3.672, 7.094, 21.882], [3.337, 5.204, 16.259], [4.788, 1.845, 22.161], [7.452, 0.092, 23.268], [0.907, 1.845, 23.649], [10.04, 1.844, 22.174], [2.202, 3.592, 23.272], [6.561, 0.099, 19.556], [7.631, 1.806, 19.694], [8.921, 7.096, 21.876], [6.151, 5.344, 23.639], [2.202, 7.093, 23.272], [6.198, 7.092, 21.68], [0.95, 7.096, 21.688], [5.099, 5.297, 20.043], [3.671, 0.096, 21.875], [2.263, 5.448, 19.391], [10.338, 1.858, 19.865], [2.206, 0.093, 23.273], [7.94, 3.504, 17.93], [6.257, 7.081, 19.582], [10.389, 5.837, 16.172], [2.614, 0.193, 18.039], [5.14, 1.831, 20.107], [0.904, 5.348, 23.64], [7.56, 8.744, 19.563], [8.594, 5.346, 23.691], [4.785, 5.343, 22.163], [3.827, 5.101, 18.129], [6.156, 1.846, 23.635], [5.052, 8.847, 19.998], [7.803, 5.757, 16.392], [9.168, 5.194, 18.037], [7.867, 0.137, 17.776], [8.924, 0.093, 21.882], [0.95, 0.092, 21.692], [6.199, 0.092, 21.682], [9.093, 8.933, 18.158], [10.036, 5.346, 22.167], [2.387, 1.824, 20.028], [6.256, 9.954, 15.964], [7.415, 7.008, 16.113], [9.969, 8.308, 16.264], [9.51, 0.826, 13.901], [4.224, 6.982, 15.053], [1.422, 3.818, 15.787], [2.34, 8.877, 19.919], [7.371, 8.032, 16.993], [5.115, 3.463, 18.118], [10.49, 3.609, 17.876], [0.051, 7.143, 15.846], [8.172, 4.656, 14.174], [1.594, 9.604, 16.103], [1.606, 2.554, 13.375], [6.907, 7.231, 14.752], [4.018, 9.038, 16.258]]}, "structure_after_r2SCAN": {"cell_angstrom": [10.5, 10.5, 29.0], "elements": "O O O O Si O Si O O O O O Si O O Si Si Si O Si Si O O O Si O Si O O Si O O O Si O O O O O Si Si O O Si O O O O O Si Si O O O O O O Si Si O Si O O O Si Si O O Si O O Si O O Hf Hf O O O O O O O O O Hf Hf O Hf O Hf Hf Hf Hf O O Hf O Hf O O O O O O O O Hf Hf O Hf Hf Hf O O O Hf O O O O O O Hf O Hf O O O O O O Hf Hf O O O Hf O O O O Hf Hf O Sr B O Sr Sr Sr O O O O B Sr Sr O O O", "tags": "10110000110111101011100100001110110111110001000101110100000011100101001011211212112221121211122221221211121222221122222121121111121221211112221211111111111111111", "positions_angstrom": [[3.836, 8.142, 10.338], [8.443, 6.073, 7.846], [8.061, 9.703, 13.166], [5.205, 10.007, 11.85], [9.724, 2.888, 8.328], [2.887, 0.908, 8.032], [4.263, 3.494, 7.0], [10.034, 6.24, 5.836], [0.771, 9.205, 10.125], [0.491, 1.112, 11.359], [4.219, 4.968, 6.333], [10.301, 6.357, 10.136], [3.495, 1.834, 9.288], [5.282, 6.014, 10.388], [1.236, 6.536, 12.149], [7.697, 0.242, 5.857], [1.44, 2.544, 11.674], [8.454, 5.959, 6.213], [8.87, 2.769, 12.373], [1.096, 5.597, 10.859], [7.946, 8.126, 13.06], [3.634, 6.554, 8.195], [2.22, 6.694, 6.03], [6.886, 1.546, 11.18], [1.938, 1.7, 6.946], [7.77, 4.581, 5.623], [6.352, 8.117, 6.117], [4.83, 7.526, 5.973], [7.836, 5.378, 10.316], [5.889, 0.352, 10.676], [6.472, 5.026, 12.66], [3.028, 2.708, 6.244], [8.913, 8.781, 9.001], [9.075, 5.642, 9.305], [8.655, 2.882, 7.14], [8.99, 2.11, 9.614], [3.462, 8.336, 13.005], [7.038, 7.475, 11.863], [2.6, 2.278, 10.55], [8.3, 2.239, 11.048], [7.491, 9.409, 8.5], [9.236, 10.458, 5.414], [0.541, 7.594, 7.931], [1.182, 10.13, 11.362], [6.641, 9.567, 5.385], [3.904, 3.24, 8.592], [10.012, 4.357, 8.962], [6.766, 9.836, 9.832], [6.643, 8.289, 7.7], [3.875, 6.6, 9.807], [6.629, 5.928, 11.365], [2.763, 10.284, 11.362], [7.672, 0.173, 7.491], [0.696, 9.277, 12.689], [0.144, 10.117, 7.699], [0.609, 8.67, 5.53], [5.844, 3.1, 6.829], [0.024, 8.908, 8.779], [0.727, 7.261, 6.331], [7.322, 1.73, 5.305], [0.497, 7.644, 13.016], [0.842, 4.029, 11.261], [2.578, 5.705, 10.233], [1.306, 0.767, 5.774], [0.179, 10.134, 6.068], [3.844, 9.08, 11.689], [0.671, 2.4, 7.746], [9.406, 7.383, 12.974], [3.73, 6.478, 6.597], [7.495, 7.1, 5.571], [4.818, 1.062, 9.735], [7.357, 3.101, 6.212], [7.846, 5.6, 18.816], [5.453, 0.279, 17.466], [7.786, 7.161, 22.612], [1.446, 3.586, 18.899], [10.55, 5.08, 19.346], [8.934, 1.912, 23.04], [2.869, 3.398, 17.322], [9.26, 3.663, 21.227], [10.135, 7.145, 18.033], [10.654, 9.119, 19.356], [3.683, 5.408, 23.037], [1.286, 3.659, 21.034], [1.247, 8.911, 22.992], [1.504, 0.204, 18.912], [9.266, 1.884, 17.432], [8.935, 8.91, 23.04], [6.814, 3.706, 18.89], [6.534, 3.664, 21.027], [4.09, 8.946, 17.65], [4.112, 1.867, 17.921], [1.493, 7.33, 18.856], [7.786, 3.661, 22.613], [3.689, 8.915, 23.036], [6.493, 8.913, 22.981], [5.125, 8.914, 21.507], [8.768, 1.932, 15.42], [10.377, 8.912, 21.518], [3.688, 1.912, 23.036], [10.699, 0.174, 17.241], [4.005, 3.661, 21.219], [1.188, 7.39, 14.446], [2.337, 7.877, 17.082], [5.084, 7.062, 17.478], [4.01, 7.162, 21.227], [3.764, 5.265, 15.607], [5.125, 1.913, 21.506], [7.789, 0.16, 22.613], [1.244, 1.913, 22.995], [10.377, 1.912, 21.519], [2.539, 3.66, 22.617], [6.835, 0.154, 18.96], [7.915, 1.909, 19.05], [9.258, 7.165, 21.222], [6.488, 5.412, 22.984], [2.539, 7.161, 22.617], [6.536, 7.16, 21.025], [1.288, 7.164, 21.033], [5.384, 5.324, 19.351], [4.008, 0.164, 21.22], [2.522, 5.526, 18.716], [10.636, 1.909, 19.27], [2.543, 0.161, 22.618], [8.159, 3.65, 17.303], [6.637, 7.218, 18.884], [10.605, 5.903, 15.872], [2.904, 0.281, 17.311], [5.429, 1.939, 19.434], [1.241, 5.416, 22.985], [7.919, 8.852, 19.153], [8.931, 5.414, 23.036], [5.122, 5.411, 21.509], [4.142, 5.184, 17.527], [6.493, 1.914, 22.98], [5.393, 8.94, 19.324], [7.997, 5.865, 15.881], [9.481, 5.247, 17.561], [8.122, 0.107, 17.306], [9.261, 0.161, 21.227], [1.287, 0.16, 21.037], [6.536, 0.161, 21.027], [9.405, 9.019, 17.693], [10.373, 5.415, 21.512], [2.7, 1.889, 19.344], [6.657, 10.097, 15.428], [7.658, 7.139, 15.771], [10.044, 8.341, 15.76], [9.774, 0.855, 13.718], [4.676, 7.011, 14.456], [1.731, 4.123, 15.224], [2.695, 8.996, 19.258], [7.557, 7.978, 16.839], [5.433, 3.524, 17.372], [10.716, 3.543, 17.202], [0.226, 7.19, 15.491], [7.582, 3.867, 14.696], [2.151, 9.532, 15.279], [1.617, 2.444, 13.247], [7.24, 7.665, 14.496], [4.462, 9.096, 15.646]]}, "run_times": ["melt and quench of 2 cells with the learned potential PET-MAD, 64 runs (161 atoms): 2,542 to 6,473 s each on 4 vCPUs (AMD EPYC, Intel Xeon).", "r²SCAN relaxation, 127 runs (161 atoms): 115 to 875 s each on 16 vCPUs (AMD EPYC, Intel Xeon).", "HSE06 single point, 4 runs (161 atoms): 391 to 465 s each on 16 vCPUs (AMD EPYC)."]}